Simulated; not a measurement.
{"formula": "Ba4ZrRu3O12", "space_group": "R-3m", "property": "a calculation that gave no result", "of": {"calculation": "the phonons' Boltzmann equation", "settings": {"functional": "r2SCAN", "temperature": 300, "grain": 100}}, "method": {"name": "the phonons' Boltzmann equation, for the crystal as relaxed in r²SCAN", "program": "dft"}, "notes": ["The remaining notes are on the crystal's structure and ground state.", "r²SCAN can choose the wrong magnetic order, or give one to a crystal that really has none."], "caution": "The crystal's structure or ground state is in some doubt; see the notes after the results.", "structure": {"cell": {"a": 5.809, "c": 28.891}, "sites": [["Ba", "6c", 0, 0, 0.129], ["Ba", "6c", 0, 0, 0.2865], ["Zr", "3a", 0, 0, 0], ["Ru", "3b", 0, 0, 0.5], ["Ru", "6c", 0, 0, 0.4127], ["O", "18h", 0.1553, 0.8447, 0.4556], ["O", "18h", 0.1633, 0.8367, 0.6256]], "relaxed_in": "r²SCAN", "starting_structure": "a calculated one from the Materials Project"}, "ground_state": {"method": "r²SCAN", "program": "dft", "energy_above_hull_meV_per_atom": 0, "magnetic_order": "antiferromagnetic", "kind_of_order_is_decided_in_this_method": false}, "notes_on_the_results": {"notes": ["The conductivity isn't settled, since in 6 of the 18 pairs of displaced supercells the electrons settled with other magnetic moments than the crystal's at rest.", "The remaining notes are on the crystal's structure and ground state.", "The magnetic order is undecided, since the states that were compared may fill their orbitals differently.", "Without a U, the gap in r²SCAN of a compound with moments on an open d shell can be several times too narrow.", "The ground state leaves out spin–orbit coupling, which is strong on Ru, and can change or remove the moments, and with them the order and any gap."]}, "run_times": {"this_calculation": ["Drawing of randomly displaced supercells: 2 s on 4 vCPUs (AMD EPYC).", "r²SCAN single point, 23 runs (spin-polarised): from 5.3 min (120 atoms, 18 k-points) to 21 min (160 atoms, 18 k-points) on 16 vCPUs (AMD EPYC), summing to 4.6 h.", "r²SCAN single point, 17 runs (spin-polarised): from 7.2 min (200 atoms, 12 k-points) to 34 min (200 atoms, 32 k-points) on 32 vCPUs, summing to 3.4 h.", "Together these used 183 vCPU-hours."]}}